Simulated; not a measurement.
{"formula": "Pd4AuGa", "space_group": "Cmmm", "property": "relaxed structure and formation energy", "method": {"name": "r²SCAN", "program": "dft", "known_error": "On alloys and other crystals with few anions or none in our tests, it missed measured formation enthalpies by 0.05 eV per atom and volumes by 1.5% on average. Its competing phases and elements may have used any of our builds. Put on one zero, their energies agreed within 0.13 meV per atom in nine of ten, but about one magnetic run in fifty ended in another state."}, "notes": ["A learned potential took the relaxation's first steps, and DFT finished it. No distortion of lower symmetry was looked for, except any that an order of spins or orbitals brings, so the crystal may be unstable against one.", "The values with spin–orbit coupling rest on a further run, with no atom moved. All the others leave it out.", "The hull is built from a list of measured and predicted phases of these elements, in the same method. Most of those were relaxed by a learned potential and then loosely by DFT, which in a few left the potential's cell as it was.", "In our tests the cohesive energies of 22 transition metals missed by 0.4 eV per atom on average, and a compound carries its elements' errors in proportion.", "The states at the Fermi level are averaged over about 0.1 eV.", "A label such as Pd1 counts that element's sites, in the structure's order.", "The formation energy is relative to fcc Pd (ferromagnetic in r²SCAN, unlike the real metal; the moments lower that metal by about 10 meV per Pd atom), fcc Au and α-Ga.", "Our list of phases has no other structure of this formula, so none was compared."], "values": {"formation_energy_eV_per_atom": -0.308, "energy_above_hull_meV_per_atom": 66, "cohesive_energy_eV_per_atom": 4.09, "band_gap_eV": 0.0, "states_at_fermi_level_per_eV_per_atom": 0.36, "unenhanced_sommerfeld_coefficient_mJ_per_K2_per_mol_of_atoms": 0.85, "density_g_per_cm3": 12.58, "volume_Å3_per_atom": 15.24, "magnetic_order": "none", "formation_energy_with_spin_orbit_eV_per_atom": -0.312, "band_gap_with_spin_orbit_eV": 0.0, "states_at_fermi_level_with_spin_orbit_per_eV_per_atom": 0.37, "dimensions_of_bonding": 3, "is_polar": false, "nearest_neighbours_Å": {"Pd–Ga": 2.69, "Pd–Au": 2.7}, "neighbours": {"Pd1": "2 Ga at 2.69 Å, 2 Au at 2.70 Å and 8 Pd (2 at 2.79, 2 at 2.80 and 4 at 2.93 Å) [cuboctahedron]", "Pd2": "2 Au at 2.70 Å, 2 Ga at 2.70 Å and 8 Pd (4 at 2.79 and 4 at 2.93 Å) [cuboctahedron]", "Au": "8 Pd at 2.70 Å and 4 Ga at 2.93 Å [cuboctahedron]", "Ga": "8 Pd (4 at 2.69 and 4 at 2.70 Å) and 4 Au at 2.93 Å [cuboctahedron]"}, "lowest_mixture_of_other_formulas": [{"formula": "Pd13Ga5", "space_group": "C2/m", "share_of_atoms": 0.5, "formation_energy_eV_per_atom": -0.558, "structure_is_from": "the Materials Project"}, {"formula": "PdAu", "space_group": "I4_1/amd", "share_of_atoms": 0.333, "formation_energy_eV_per_atom": -0.111, "structure_is_from": "our own calculations"}, {"formula": "Pd5Ga", "space_group": "Pnma", "share_of_atoms": 0.167, "formation_energy_eV_per_atom": -0.351, "structure_is_by_analogy": true}], "energy_above_that_mixture_meV_per_atom": 66}, "structure": {"cell": {"a": 4.153, "b": 10.654, "c": 4.133}, "sites": [["Pd", "4i", 0, 0.3378, 0], ["Pd", "4j", 0, 0.1625, 0.5], ["Au", "2a", 0, 0, 0], ["Ga", "2c", 0.5, 0, 0.5]], "relaxed_in": "r²SCAN", "before_relaxation": {"source": "a calculated one from the Alexandria database", "space_group": "Cmmm", "cell": {"a": 4.243, "b": 10.539, "c": 4.221}, "sites": [["Pd", "4i", 0, 0.3381, 0], ["Pd", "4j", 0, 0.1621, 0.5], ["Au", "2a", 0, 0, 0], ["Ga", "2c", 0.5, 0, 0.5]]}}, "notes_on_the_results": {"notes": ["No lower state came from starting with parallel spins."]}, "run_times": {"relaxation_and_ground_state": ["The learned potential PET-MAD, first guess at the structure, which DFT may not use (6 atoms): 11 s on 4 vCPUs (Intel Xeon).", "r²SCAN single point, 5 runs (6 atoms): from 8 s (120 k-points, spin-polarised) to 20 s (420 k-points, spin-polarised, light settings) on 4 vCPUs (AMD EPYC), summing to 74 s.", "r²SCAN relaxation (6 atoms, 400 k-points, 6 steps): 17 s on 4 vCPUs (AMD EPYC).", "r²SCAN relaxation (6 atoms, 972 k-points, 6 steps): 12 s on 16 vCPUs (AMD EPYC).", "r²SCAN single point with band energies (6 atoms, 480 k-points, bands at 375 k-points): 8 s on 16 vCPUs (AMD EPYC).", "r²SCAN single point with density of states (6 atoms, 256 k-points, 2,048-point k-mesh for the density of states): 28 s on 4 vCPUs (AMD EPYC).", "r²SCAN+SOC single point with density of states (6 atoms, 256 k-points, 2,048-point k-mesh for the density of states): 25 s on 16 vCPUs (AMD EPYC).", "Together these used 21 vCPU-minutes."]}}